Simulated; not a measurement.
{"formula": "GeSiON2", "space_group": "P2_1", "property": "electronic permittivity and Born charges", "method": {"name": "HSE06 perturbation theory, with the ions held, on the structure from r²SCAN", "program": "dft", "known_error": "In our tests of HSE06 on 19 crystals without moments, the electronic permittivity was typically 2% from the measured one, and at worst 35% too low."}, "notes": ["The indices and the reflectance, at normal incidence, hold well below the gap and above the vibrations, and the polarisability is by Clausius and Mossotti's relation. A single permittivity is a mean over directions, and the single index and the reflectance follow from the mean electronic permittivity. The principal indices are listed lowest first, and the birefringence is their spread.", "Tensors have x along a and y in the plane of a and b, and a Born tensor is that of the atom at its site's listed position, with a row for each direction of the field. An element's sites are numbered in the structure's order.", "The structure's stability wasn't tested in HSE06.", "The remaining notes are on the crystal's structure and ground state.", "The gap in r²SCAN is typically 20 to 30% too narrow, by our tests."], "structure": {"cell": {"a": 5.355, "b": 4.981, "c": 5.374, "beta": 116.65}, "sites": [["Ge", "2a", 0.0245, 0, 0.177], ["Si", "2a", 0.3326, 0.4985, 0.4774], ["O", "2a", 0.2353, 0.4326, 0.7171], ["N", "2a", 0.0929, 0.3566, 0.1696], ["N", "2a", 0.3498, 0.8371, 0.4203]], "relaxed_in": "r²SCAN", "starting_structure": "a calculated one from the Materials Project"}, "values": {"electronic_permittivity": 3.38, "refractive_index": 1.84, "principal_refractive_indices": [1.779, 1.849, 1.884], "birefringence": 0.105, "reflectance_below_the_gap": 0.087, "electronic_polarisability_Å3_per_formula_unit": 6.76, "electronic_permittivity_tensor": [[3.24, 0, 0.12], [0, 3.55, 0], [0.12, 0, 3.34]], "born_charges_e": [{"site": "Ge", "mean": 3.34, "tensor": [[3.16, 0.04, 0.08], [-0.09, 3.44, 0.19], [-0.32, -0.11, 3.41]]}, {"site": "Si", "mean": 3.36, "tensor": [[3.46, 0.02, -0.25], [-0.04, 3.4, 0.2], [0.4, -0.18, 3.21]]}, {"site": "O", "mean": -2.01, "tensor": [[-2.82, -0.06, 1.09], [-0.02, -1.28, -0.02], [0.97, 0.05, -1.93]]}, {"site": "N1", "mean": -2.31, "tensor": [[-1.4, -0.29, -0.31], [-0.3, -2.67, -0.07], [-0.31, 0.02, -2.85]]}, {"site": "N2", "mean": -2.38, "tensor": [[-2.4, -0.31, -0.61], [-0.21, -2.89, 0.19], [-0.75, 0.22, -1.85]]}]}, "ground_state": {"method": "r²SCAN", "program": "dft", "energy_above_hull_meV_per_atom": 50, "magnetic_order": "none"}, "run_times": {"this_property": ["HSE06 single point (10 atoms, 3×3×3 k-mesh): 13 s on 16 vCPUs (Intel Xeon).", "HSE06 DFPT permittivity and Born charges with their ground state (10 atoms, 3×3×3 k-mesh, further k-points of its own for the field's response): 34 s on 16 vCPUs (Intel Xeon).", "Together these used 13 vCPU-minutes."]}}